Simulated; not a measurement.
{"material": "amorphous Si₁₆Sb₁₂Te₄₉S₂₃", "family": "selector and phase-change alloys", "design": {"base": "Te", "second": "Si", "second_percent": 16, "third": "Sb", "third_percent": 12, "fourth": "S", "fourth_percent": 23}, "nominal_atomic_percent": {"S": 23.0, "Sb": 12.0, "Si": 16.0, "Te": 49.0}, "method": "One cell of this glass, which learned potentials quenched from the melt and DFT then relaxed. One cell's values scatter about the glass's. The melts were cooled under a load, which was chosen to bring six trial glasses near their measured densities. So fast a quench leaves more disorder than a real glass has, and the composition may really crystallise or unmix. VASP then calculated the cells in r²SCAN+rVV10 at one k-point, without spin. A learned potential proposes how the ions follow a strain or a field, and directions in which it slides are pinned. That can leave one cell's modulus a fifth too high. The moduli are Voigt's averages, an upper bound. Neighbours are counted within 0.4 Å of the sum of their covalent radii but not across four-membered rings, and their means are over the atoms. The mean bond length averages each kind of bond's median. The formation energy is from the elements' crystals and molecules, with no correction. The electrons' responses are plain r²SCAN's. The spectrum is of independent electrons on a finer mesh, with the empty bands raised by HSE06's shift. Tauc's line is fitted where α is 100,000 to 400,000 per cm. The index is at 1550 nm, from that spectrum alone. The index leaves out the defects' absorption, below the Tauc gap or under 0.25 eV in r²SCAN. A nearly gapless cell's index can be a fifth from the others'.", "check_against_measurements": {"summary": "Against measurements on chalcogenide films and glasses, this method's mean error, and its root-mean-square error in a change, were: density 3% low and 4% (32 cases, and 1 with no value); Young's modulus 14% low and 20% (32 cases); index 7% high and 11% (18 cases); dielectric constant κ 4% high and 24% (8 cases, and 2 with no value); Tauc gap 22% low and 29% (27 cases). Over amorphous materials of all sorts, they were 1% high and 2% for 50 bond lengths, and 1% high and 13% for 53 coordination numbers. Between like materials the Tauc gap did no better than predicting no change. There were too few cases to judge dielectric constant κ. No formation energy or thermal conductivity was compared.", "properties": {"density": {"bar": "met", "least_change_taken_as_resolved": "10%"}, "Young's modulus": {"bar": "missed, with an error in a change of 20%, against a bar of 13% and 44% for predicting no change", "least_change_taken_as_resolved": "22%"}, "refractive index": {"bar": "missed, with an error in a change of 11%, against a bar of 3.5% and 22% for predicting no change", "least_change_taken_as_resolved": "13%"}, "mean bond length": {"bar": "missed, with an error in a change of 2.7% among films, against a bar of 2% and 22% for predicting no change", "least_change_taken_as_resolved": "4%"}, "mean coordination number": {"bar": "missed, with an error in a change of 13% (15% among films), against a bar of 10% and 69% for predicting no change", "least_change_taken_as_resolved": "17%"}}, "failed": {"Tauc gap, between like materials": "an error in a change of 29%, against a bar of 9% and 24% for predicting no change"}}, "atoms_in_the_cell": {"S": 23, "Sb": 12, "Si": 16, "Te": 49}, "density_g_per_cm3": 4.406, "youngs_modulus_gpa": 14.963, "mean_coordination": 2.46, "mean_bond_length_angstrom": 2.532, "formation_energy_ev_per_atom": -0.173, "bulk_modulus_gpa": 12.189, "shear_modulus_gpa": 5.776, "failures": [], "structure_from_the_learned_potential": {"cubic_cell_side_angstrom": 14.937, "positions_angstrom": {"S": [[1.463, 14.742, 0.985], [8.442, 12.048, 6.519], [9.629, 7.074, 14.654], [0.12, 5.648, 12.877], [2.67, 13.802, 4.038], [1.036, 2.961, 14.343], [8.652, 12.85, 13.667], [12.951, 2.691, 12.313], [2.642, 14.142, 10.26], [14.03, 13.842, 3.741], [10.575, 11.887, 9.239], [0.141, 14.797, 12.513], [10.211, 0.676, 14.398], [3.44, 4.678, 8.29], [13.841, 12.924, 0.314], [3.608, 5.538, 11.525], [2.135, 12.424, 13.379], [8.156, 8.943, 11.24], [9.703, 3.916, 12.98], [12.163, 4.92, 14.863], [11.815, 13.376, 12.137], [6.706, 6.075, 13.069], [4.923, 8.655, 11.251]], "Sb": [[2.901, 11.507, 5.154], [8.459, 6.981, 5.042], [6.024, 8.992, 2.546], [2.439, 6.629, 3.043], [12.176, 3.4, 5.359], [7.279, 2.64, 4.612], [4.674, 7.579, 7.965], [7.435, 14.135, 7.708], [1.695, 5.377, 9.931], [12.86, 8.281, 14.532], [10.087, 10.284, 1.068], [3.855, 12.169, 9.279]], "Si": [[11.21, 13.761, 10.126], [9.099, 14.074, 0.47], [14.937, 3.506, 12.546], [11.784, 4.394, 12.806], [6.664, 7.403, 11.411], [1.19, 5.097, 14.727], [7.482, 7.164, 14.765], [6.428, 9.975, 10.426], [9.979, 14.289, 12.766], [14.394, 14.478, 1.727], [10.03, 4.97, 14.828], [1.277, 13.226, 11.578], [0.83, 14.163, 4.994], [4.727, 4.536, 10.028], [0.652, 13.675, 14.278], [10.385, 12.473, 7.176]], "Te": [[11.079, 1.71, 2.755], [3.843, 4.157, 3.751], [7.011, 2.313, 8.474], [0.567, 9.243, 14.247], [6.977, 14.918, 1.498], [5.944, 0.654, 13.967], [8.105, 14.893, 5.051], [13.568, 9.771, 6.602], [6.082, 12.372, 11.049], [2.173, 8.697, 7.004], [5.591, 6.846, 5.41], [2.972, 10.842, 1.318], [6.958, 5.74, 9.529], [13.052, 14.711, 8.777], [0.085, 3.286, 4.584], [5.156, 2.639, 6.417], [6.333, 9.855, 7.897], [4.999, 3.25, 14.531], [1.232, 10.05, 3.322], [5.094, 2.103, 10.535], [11.687, 11.257, 5.368], [10.492, 12.894, 2.177], [10.853, 4.513, 9.333], [0.794, 1.335, 6.411], [12.014, 6.269, 11.133], [8.386, 9.641, 3.865], [5.167, 11.704, 2.75], [1.209, 6.32, 5.819], [6.793, 5.899, 1.872], [9.048, 3.929, 1.933], [6.749, 9.532, 14.773], [14.647, 11.543, 10.504], [11.962, 6.11, 4.383], [0.777, 9.22, 11.538], [9.455, 8.228, 7.415], [11.408, 10.371, 13.43], [9.088, 3.91, 6.327], [10.908, 0.04, 6.891], [12.097, 7.261, 6.905], [4.678, 13.767, 7.134], [12.442, 9.209, 2.211], [13.177, 3.773, 8.044], [9.322, 0.444, 10.634], [0.731, 12.424, 6.832], [3.427, 6.09, 0.125], [1.164, 2.695, 10.504], [3.615, 2.307, 1.796], [13.373, 1.806, 1.269], [14.916, 5.811, 1.915]]}}, "structure_relaxed_by_dft": {"cubic_cell_side_angstrom": 14.969, "positions_angstrom": {"S": [[1.342, 0.003, 1.078], [8.44, 12.009, 6.591], [9.572, 7.156, 14.622], [0.165, 5.675, 12.921], [2.722, 13.786, 4.0], [0.913, 3.046, 14.583], [8.853, 12.976, 13.599], [12.978, 2.699, 12.452], [2.774, 14.215, 10.367], [14.166, 13.47, 3.682], [10.662, 11.916, 9.249], [0.212, 14.95, 12.558], [10.492, 0.7, 14.363], [3.385, 4.567, 8.369], [13.828, 13.079, 0.239], [3.658, 5.482, 11.589], [2.157, 12.591, 13.52], [8.13, 8.879, 11.197], [9.728, 3.966, 13.01], [12.134, 4.982, 14.941], [12.04, 13.489, 12.049], [6.697, 6.041, 13.06], [4.908, 8.55, 11.138]], "Sb": [[3.075, 11.547, 5.118], [8.516, 7.211, 4.9], [5.987, 9.21, 2.423], [2.372, 6.99, 3.119], [11.727, 3.733, 5.3], [7.37, 2.551, 4.624], [4.688, 7.445, 7.843], [7.405, 13.992, 7.908], [1.7, 5.374, 10.055], [12.914, 8.237, 14.214], [10.185, 10.338, 0.783], [3.762, 12.19, 9.318]], "Si": [[11.38, 13.795, 10.05], [9.38, 14.128, 0.385], [14.956, 3.53, 12.719], [11.815, 4.41, 12.889], [6.659, 7.323, 11.368], [1.205, 5.179, 14.8], [7.434, 7.205, 14.717], [6.405, 9.889, 10.371], [10.217, 14.382, 12.706], [14.354, 14.456, 1.799], [10.002, 5.059, 14.846], [1.358, 13.361, 11.68], [0.848, 14.083, 4.927], [4.725, 4.482, 10.058], [0.661, 13.868, 14.364], [10.399, 12.461, 7.185]], "Te": [[10.677, 1.491, 2.796], [3.221, 4.112, 4.07], [6.986, 2.118, 8.574], [0.655, 9.137, 14.222], [7.339, 14.835, 1.644], [5.499, 0.332, 14.6], [8.049, 14.844, 5.234], [13.483, 9.803, 6.993], [6.06, 12.274, 11.039], [2.215, 8.774, 7.113], [5.614, 6.801, 5.262], [2.734, 10.881, 1.256], [6.959, 5.639, 9.493], [13.186, 14.629, 8.576], [0.545, 3.094, 3.816], [5.229, 2.698, 6.442], [6.274, 9.798, 7.83], [4.909, 3.11, 14.707], [1.266, 9.924, 3.422], [5.195, 2.089, 10.672], [11.736, 11.147, 5.455], [10.72, 12.867, 2.079], [10.796, 4.528, 9.455], [0.573, 1.374, 6.01], [12.095, 6.268, 11.175], [8.416, 9.809, 3.703], [5.033, 11.907, 2.456], [1.152, 6.58, 5.795], [6.772, 6.035, 1.874], [8.998, 4.029, 1.931], [6.652, 9.576, 14.675], [14.832, 11.617, 10.595], [11.956, 6.585, 4.664], [1.164, 9.372, 11.556], [9.254, 8.359, 7.45], [11.504, 10.386, 13.216], [9.117, 4.004, 6.399], [10.937, 14.942, 6.821], [11.94, 7.388, 7.302], [4.69, 13.74, 7.156], [12.432, 9.026, 1.895], [12.894, 3.59, 7.899], [9.545, 0.506, 10.566], [0.864, 12.425, 6.828], [3.505, 5.963, 0.212], [1.144, 2.711, 10.645], [4.326, 2.211, 2.317], [13.209, 1.791, 1.764], [14.932, 6.049, 1.899]]}}, "run_times": ["melt and quench on a learned NEP in LAMMPS, and an anneal on PET-MAD-S 1.6, 6 runs (100 atoms): 881 to 941 s each on 4 vCPUs (AMD EPYC).", "r²SCAN+rVV10 relaxation in VASP, 6 runs (100 atoms): 588 to 1,110 s each on 16 vCPUs (AMD EPYC, Intel Xeon).", "r²SCAN response to a field in VASP, with no result, 2 runs: 91 to 5,893 s each on 16 vCPUs (AMD EPYC).", "r²SCAN+rVV10 elastic constants in VASP, 6 runs (100 atoms): 715 to 1,676 s each on 16 vCPUs (AMD EPYC).", "HSE06 levels in VASP, 4 runs (100 atoms): 155 to 223 s each on 16 vCPUs (AMD EPYC, Intel Xeon).", "r²SCAN optical spectrum in VASP, 4 runs (100 atoms): 627 to 911 s each on 16 vCPUs (AMD EPYC, Intel Xeon).", "r²SCAN response to a field in VASP, 2 runs (100 atoms): 2,946 to 4,643 s each on 16 vCPUs (AMD EPYC).", "r²SCAN+rVV10 force constants in VASP, 2 runs (100 atoms): 517 to 568 s each on 16 vCPUs (AMD EPYC)."]}